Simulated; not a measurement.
{"formula": "Hf3Zr3In2", "space_group": "Pmmm", "property": "surface energy and work function", "of": {"face": "(0 1 0)", "terminations": ["Hf2Zr2, with HfZrIn2 at 2.22 Å beneath it as cut", "HfZrIn2, with Hf2Zr2 at 2.22 Å beneath it as cut"]}, "method": {"name": "r²SCAN on a slab", "program": "dft", "known_error": "In our r²SCAN tests, work functions were 0.2 eV too low on average and up to 0.7 (37 faces of 16 crystals), and five elements' mean surface energies within 21% of measurement; compounds' are untested."}, "notes": ["The surface stress is rough: in our test on one face of a metal, it went from 0.8 to 1.9 N/m with the mesh and the thickness.", "The cut breaks 10.1 Hf–In (3.14 to 3.15 Å), 10.1 Hf–Zr (3.13 to 3.14 Å), 10.1 Zr–In (3.14 Å), 5.1 Hf–Hf (3.14 Å) and 5.1 Zr–Zr (3.15 Å) bonds per nm², for the two new faces together.", "The slab's two sides differ, so its energy and stress are their means, and any pair of numbers is in the order of the terminations.", "The slab is bare and stoichiometric. A learned potential (PET-OMat) chose its cut and starting positions, from which r²SCAN relaxed it, with its middle held. A reconstruction may have been missed, and no other thickness was tried.", "The values leave out spin–orbit coupling."], "values": {"mean_surface_energy_J_per_m2": 1.78, "work_function_eV": [3.98, 3.77], "mean_tensile_surface_stress_averaged_over_directions_N_per_m": 2.2, "outer_atoms_move_out_from_slab_middle_A": [{"Hf": -0.07, "Zr": -0.01}, {"Hf": -0.1, "Zr": -0.04, "In": 0.02}]}, "structure": {"cell": {"a": 4.43, "b": 4.442, "c": 8.904}, "sites": [["Hf", "1a", 0, 0, 0], ["Hf", "1c", 0, 0, 0.5], ["Hf", "1f", 0.5, 0.5, 0], ["Zr", "1h", 0.5, 0.5, 0.5], ["Zr", "2s", 0.5, 0, 0.2484], ["In", "2r", 0, 0.5, 0.249]], "relaxed_in": "r²SCAN", "starting_structure": "a calculated one from the Alexandria database", "slab": {"atoms": 24, "thickness_A": 13.3, "surface_cell": {"a": 4.43, "b": 8.9, "gamma": 90.0}}}, "ground_state": {"method": "r²SCAN", "program": "dft", "energy_above_hull_meV_per_atom": 6, "magnetic_order": "none"}, "run_times": {"this_property": ["The learned potential PET-OMat, first guess at the structure, which DFT may not use (8 atoms): 11 s on 4 vCPUs (Intel Xeon).", "The learned potential PET-OMat, screening and relaxations of candidate slabs, 4 runs (at most 112 atoms): from 20 s (1 face) to 2.0 min (12 faces) on 16 vCPUs (AMD EPYC), summing to 3.2 min.", "r²SCAN relaxation in a fixed cell, 4 runs (cell with vacuum, 4 steps): from 35 s (24 atoms, 45 k-points) to 52 s (16 atoms, 81 k-points) on 16 vCPUs, summing to 2.7 min.", "r²SCAN single point, 7 runs: from 13 s (8 atoms, 1,365 k-points) to 83 s (24 atoms, 91 k-points, cell with vacuum) on 16 vCPUs, summing to 4.6 min.", "Together these used 2.8 vCPU-hours.", "These runs were for 4 cuts of its faces together."]}}